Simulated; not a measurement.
{"formula": "La5O2NS4", "space_group": "C2/m", "property": "lattice thermal conductivity", "of": {"temperature_K": 300}, "method": {"name": "the phonons' Boltzmann equation with three-phonon, four-phonon and isotope scattering, and wave-like tunnelling between branches, on forces from r²SCAN", "program": "The DFT code, phono3py 4.13 and FourPhonon 1.3, with our own scripts for the force constants", "known_error": "In our test of r²SCAN near 300 K on 44 crystals that are bonded in three dimensions, it lay typically 13% above single crystals' measured values and 50% above polycrystals', and one in ten was off by a factor of 2."}, "notes": ["The crystal is taken as perfectly ordered, and any mixing of its elements on one kind of site, as in a solid solution, would usually lower the conductivity, and greatly if their masses differ widely.", "The conductivity is a mean over directions, for the perfect lattice as it is at 0 K, whether or not that survives to this temperature.", "The force constants were fitted to the forces in 70 randomly displaced supercells, with Born charges found by perturbation theory with r²SCAN.", "The strongest bonds set the cubic forces' share, which says little of a loosely held atom.", "The carriers' medians are weighted by the heat that each mode carries, and that of the free path needn't be the product of the other two. These medians follow whichever modes still carry the heat, so more scattering can raise them.", "The carriers' speed along a direction is only its part that way, and the figures that name no direction are of the mean.", "Branches are counted from the lowest at each wavevector.", "The phonons' mesh has 270 wavevectors, and a listed mode's share of the heat is that of all its equivalent wavevectors together. The modes nearest Γ also stand for the longer waves that the mesh misses, so their shares, and those of the lowest frequencies, depend on the mesh.", "Tunnelling between branches is in the conductivity, and is left out of the shares of the heat and of the medians.", "The grains' walls are taken to scatter every phonon. The values by axis within one grain have the bulk crystal's tunnelling.", "An element's sites are numbered in the order in which the structure lists them.", "Wavevectors q are in the reciprocal axes of the conventional cell.", "The remaining notes are on the crystal's structure and ground state.", "The gap in r²SCAN is typically 20 to 30% too narrow, by our tests."], "values": {"conductivity_W_per_m_K": 3.0, "conductivity_by_axis_W_per_m_K": {"a": 2.9, "b": 4.4, "c": 1.9}, "principal_conductivities_W_per_m_K": [1.8, 2.9, 4.4], "isotopically_pure_conductivity_W_per_m_K": 3.0, "conductivity_in_100_nm_grains_W_per_m_K": 2.1, "conductivity_by_axis_within_one_100_nm_grain_W_per_m_K": {"a": 1.9, "b": 3.2, "c": 1.2}, "frequency_below_which_heat_is_carried_in_100_nm_grains_cm-1": {"50%": 55, "90%": 129}, "percent_of_heat_by_the_lowest_three_branches_in_100_nm_grains": 45, "lattice_thermal_diffusivity_mm2_per_s": 1.8, "isochoric_heat_capacity_MJ_per_m3_K": 1.68, "heat_carriers": {"median_free_path_nm": 42, "median_speed_km_per_s": 2.5, "median_lifetime_ps": 14, "percent_of_heat_capacity_that_carries_half_the_heat": 0.67}, "heat_carriers_along_the_best_direction": {"median_speed_km_per_s": 1.8, "median_lifetime_ps": 10, "percent_of_heat_capacity_that_carries_half_the_heat": 0.96}, "heat_carriers_along_the_worst_direction": {"median_speed_km_per_s": 1.9, "median_lifetime_ps": 20, "percent_of_heat_capacity_that_carries_half_the_heat": 0.22}, "frequency_below_which_heat_is_carried_cm-1": {"50%": 46, "90%": 112}, "percent_of_heat_by_frequency_cm-1": {"0 to 20": 9, "20 to 40": 30, "40 to 60": 29, "60 to 80": 12, "80 to 100": 6, "100 to 120": 5, "120 to 140": 3, "140 to 160": 1, "over 160": 4}, "percent_of_heat_by_branch": {"1": 16, "2": 22, "3": 17, "4": 7, "5": 13, "6": 3, "7 to 72": 21}, "modes_that_carry_the_most_heat": [{"branch": 3, "at": "q = (0, 1/15, 0)", "equivalent_wavevectors": 2, "frequency_cm-1": 28, "speed_km_per_s": 5.1, "lifetime_ps": 50, "percent_of_heat": 3.9}, {"branch": 5, "at": "q = (1/3, 0, −1/3)", "equivalent_wavevectors": 2, "frequency_cm-1": 46, "speed_km_per_s": 4.9, "lifetime_ps": 31, "percent_of_heat": 3.1}, {"branch": 2, "at": "q = (1/3, 1/15, 0)", "equivalent_wavevectors": 4, "frequency_cm-1": 26, "speed_km_per_s": 2.8, "lifetime_ps": 52, "percent_of_heat": 2.8}, {"branch": 3, "at": "q = (1/3, 0, 0)", "equivalent_wavevectors": 2, "frequency_cm-1": 36, "speed_km_per_s": 4.9, "lifetime_ps": 25, "percent_of_heat": 2.7}, {"branch": 5, "at": "q = (0, 1/15, 1/3)", "equivalent_wavevectors": 4, "frequency_cm-1": 42, "speed_km_per_s": 4.3, "lifetime_ps": 20, "percent_of_heat": 2.5}, {"branch": 3, "at": "q = (1/3, 1/15, 0)", "equivalent_wavevectors": 4, "frequency_cm-1": 45, "speed_km_per_s": 4.6, "lifetime_ps": 17, "percent_of_heat": 2.4}, {"branch": 2, "at": "q = (0, 1/15, 0)", "equivalent_wavevectors": 2, "frequency_cm-1": 15, "speed_km_per_s": 2.9, "lifetime_ps": 93, "percent_of_heat": 2.3}, {"branch": 5, "at": "q = (1/3, 1/15, −1/3)", "equivalent_wavevectors": 4, "frequency_cm-1": 53, "speed_km_per_s": 4.6, "lifetime_ps": 14, "percent_of_heat": 2.0}], "heat_capacity_weighted_anharmonic_linewidth_percent_of_frequency": 2.2, "cubic_forces_at_classical_thermal_displacements_percent_of_harmonic": 14, "four_phonon_percent_of_heat_carrying_phonons_scattering": 6, "tunnelling_percent_of_conductivity": 9}, "structure": {"cell": {"a": 15.785, "b": 4.097, "c": 16.789, "beta": 101.03}, "sites": [["La", "4i", 0.0165, 0, 0.1673], ["La", "4i", 0.0777, 0, 0.5933], ["La", "4i", 0.2666, 0, 0.2064], ["La", "4i", 0.3591, 0, 0.5859], ["La", "4i", 0.3756, 0, 0.9755], ["O", "4i", 0.138, 0, 0.0964], ["O", "4i", 0.4966, 0, 0.0857], ["N", "4i", 0.0728, 0, 0.4504], ["S", "4i", 0.1786, 0, 0.9005], ["S", "4i", 0.2869, 0, 0.4057], ["S", "4i", 0.3426, 0, 0.7567], ["S", "4i", 0.453, 0, 0.2835]], "relaxed_in": "r²SCAN", "starting_structure": "a calculated one from the Materials Project"}, "ground_state": {"method": "r²SCAN", "program": "dft", "energy_above_hull_meV_per_atom": 3, "magnetic_order": "none"}, "notes_on_the_results": {"notes": ["The direction of the lowest principal value lies 6° from the normal to a and b.", "The conductivity would be 6% higher without four-phonon scattering, and 1% lower in the relaxation-time approximation.", "Our own correction for the longest sound waves, which phono3py's mesh samples poorly, gives 14% of the conductivity.", "Tunnelling isn't calculated again for the mean values without four-phonon scattering, with one isotope of each element and in grains, but is held at 0.27 W/(m K).", "By the fitted force constants, the lowest optical mode at Γ is 43 cm⁻¹, moving the atoms mostly along a, with 87% of its kinetic energy on La (32% on La4 and 23% on La2); and the lowest mode of the waves that double the cell, at q = (0, 0, 1/2), is 25 cm⁻¹, with 80% of its kinetic energy on La (29% on La5 and 26% on La1) and 14% on S. Under 40 cm⁻¹ the fit can be off by tens of cm⁻¹, and can hide a weak instability.", "A separate calculation of its harmonic spectrum, by frozen waves, found no imaginary mode at its own wavevectors."]}, "run_times": {"this_property": ["Drawing of randomly displaced supercells: 3 s on 4 vCPUs (Intel Xeon).", "r²SCAN single point, 74 runs: from 14 s (96 atoms, 2 k-points) to 2.0 min (120 atoms, 12 k-points) on 16 vCPUs, summing to 38 min.", "r²SCAN DFPT permittivity and Born charges with their ground state (24 atoms, 40 k-points, further k-points of its own for the field's response): 41 s on 16 vCPUs (AMD EPYC).", "phono3py and FourPhonon, phonon Boltzmann transport with three-phonon scattering and randomly sampled four-phonon processes, after a fit of force constants to given forces (24 atoms, 270 three-phonon q-points): 9.7 min on 16 vCPUs (AMD EPYC).", "Together these used 13 vCPU-hours."]}}